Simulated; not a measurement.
{"formula": "K2TaI2Br4", "space_group": "P-1", "property": "Bader charges", "method": {"name": "r²SCAN+rVV10, with Bader's analysis of the density", "program": "our DFT code", "known_error": "In our tests on over 100 crystals, our DFT code's and VASP's mean charges of an element differed by 0.01 e in the median, and by about 0.3 e at most, in perchlorates, where our DFT code's match a calculation with all the electrons."}, "notes": ["A Bader charge is not an oxidation state: in a salt it's usually smaller, and in an alloy it also counts how the atoms share the space.", "Our own script averages the atoms' charges, and gives any maximum of the density on a bond between two like atoms of a non-metal or metalloid to those atoms.", "The values leave out spin–orbit coupling.", "The remaining notes are on the crystal's structure and ground state.", "Without a U, the gap in r²SCAN+rVV10 of a compound with moments on an open d shell can be several times too narrow.", "The magnetic orders were compared without spin–orbit coupling, which is strong on Ta, and can change which is lowest.", "r²SCAN+rVV10 can choose the wrong magnetic order, or give one to a crystal that really has none."], "structure": {"cell": {"a": 7.394, "b": 7.4, "c": 7.544, "alpha": 117.59, "beta": 117.07, "gamma": 93.32}, "sites": [["K", "2i", 0.2538, 0.7029, 0.496], ["Ta", "1a", 0, 0, 0], ["I", "2i", 0.2349, 0.1773, 0.4929], ["Br", "2i", 0.2079, 0.7311, 0.9441], ["Br", "2i", 0.2866, 0.2719, 0.0644]], "relaxed_in": "r²SCAN+rVV10", "starting_structure": "a calculated one from the Alexandria database"}, "values": {"mean_charges_e": {"K": 0.87, "Ta": 1.96, "I": -0.58, "Br": -0.63}, "mean_basin_volumes_Å3": {"K": 23.2, "Ta": 14.1, "I": 47.1, "Br": 37.9}}, "ground_state": {"method": "r²SCAN+rVV10", "program": "our DFT code", "energy_above_hull_meV_per_atom": 24, "magnetic_order": "antiferromagnetic", "kind_of_order_is_decided_in_this_method": false}, "notes_on_the_results": {"notes": ["The remaining notes are on the crystal's structure and ground state.", "The crystal's relaxation began in space group C2/m with 9 atoms in the primitive cell, and didn't keep that symmetry."]}, "run_times": {"this_property": ["Our DFT code, r²SCAN+rVV10 single point with Bader charges (18 atoms, 168 k-points, spin-polarised): 4.0 min on 16 vCPUs (Intel Xeon)."]}}